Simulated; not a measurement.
{"formula": "Zr3AuO", "space_group": "Cmcm", "property": "optical response and colour of a metal", "method": {"name": "r²SCAN", "program": "dft", "known_error": "In our tests on 21 metals, its reflectance near 633 nm missed the measured one by 4 percentage points in the median, but by 19 to 28 in copper, TiN and AuAl₂, and in an earlier test by 38 in VN."}, "notes": ["The spectrum is that of independent particles, without local fields or spin–orbit coupling. The free electrons' damping isn't calculated, but taken as 0.1 eV. The transitions between bands are smeared by 0.1 eV, and their lifetimes, which would smooth peaks and dips, are left out.", "A reflectance is a flat surface's at normal incidence, and the colour is that of its mirror reflection in daylight. They and ε are means over polarisations. The film is free-standing and has that mean ε, and the sunlight is AM1.5G. The sphere is far smaller than the wavelength, and a value for a range is a mean over photon energy.", "r²SCAN puts the filled d bands of Au too high, so any transitions from them begin too low, in a true metal by some tenths of an eV.", "The lowest plasmon is taken as the first energy at which ε₁ rises through zero with an ε₂ under 2, or under 5 if that zero is sharp. The strongest peak of energy loss can lie far higher. Over 8 eV ε₁ often grazes zero, so the plasmon can be many eV wide, and another zero could have counted. Its energy hasn't been tested against measurement."], "structure": {"cell": {"a": 3.422, "b": 11.325, "c": 9.029}, "sites": [["Zr", "4c", 0, 0.0491, 0.25], ["Zr", "8f", 0, 0.3729, 0.0469], ["Au", "4c", 0, 0.754, 0.25], ["O", "4a", 0, 0, 0]], "relaxed_in": "r²SCAN", "starting_structure": "a calculated one, made by putting other elements into a structure from the Materials Project or the Crystallography Open Database and relaxing it with the learned potential PET-OMat"}, "values": {"unscreened_plasma_energy_of_free_electrons_eV": 3.06, "least_unscreened_plasma_energy_over_polarisations_eV": 2.38, "polarisation_of_plasmon_and_onset": "along a", "lowest_plasmon_eV": 14.14, "interband_onset_eV": null, "reflectance_percent": {"450 nm": 53, "550 nm": 57, "633 nm": 56, "650 nm": 57}, "permittivity_at_633_nm": {"ε1": 1.1, "ε2": 24}, "interband_ε2": {"0.5 eV": 44, "0.75 eV": 29, "1 eV": 25, "1.25 eV": 27, "1.5 eV": 29, "2 eV": 24, "3 eV": 11, "5 eV": 7.3}, "colour_CIELAB": {"L*": 80, "a*": -2, "b*": 4, "C*": 4}, "sunlight_absorbed_by_an_opaque_piece_percent": 44, "daylight_through_a_10_nm_film_percent": 21, "width_of_hyperbolic_range_eV": 0.0, "absorption_of_a_small_sphere_in_water_um2_per_um3": {"400 to 700 nm": 16, "700 to 1350 nm": 4.2}, "mean_interband_ε2_from_800_to_2500_nm": 29}, "ground_state": {"method": "r²SCAN", "program": "dft", "energy_above_hull_meV_per_atom": 0, "magnetic_order": "none"}, "notes_on_the_results": {"notes": ["The free electrons' plasma energy is 3.06 eV (4.1 along a, 2.4 along b and 2.4 along c). The plasmon is given for light polarised along a, where the crystal conducts best. That polarisation's ε₁ first rises through zero at 0.84 eV, but with an ε₂ of 29 that is too damped to count as a plasmon. The lowest zero that is sharp, or has little loss, is the plasmon at 14.14 eV.", "Up to 8 eV, the mean ε₂ of the transitions between bands has a local peak of 8.3 at 5.6 eV. For light polarised along a, the ε₂ of the transitions between bands is already over 1 at 0.3 eV, the lowest energy that is looked at, so no onset is given. A clear window, in which it stays under 1 just above the plasmon, is looked for only where the plasmon lies under 5 eV.", "At 633 nm, by axis, ε is −4.3 + 24i along a, 3.1 + 25i along b and 4.3 + 24i along c. Depending on the polarisation, it reflects 60% along a, 55% along b and 54% along c, a contrast of 6 points.", "The absorption of a small sphere of it in water has no strong, clear peak between 0.5 and 5 eV, but rises to 65 μm² per μm³ by 5 eV. The sphere's plasmon needs ε₁ near −3.5 and a small ε₂.", "From 1.62 eV to 2.37 eV, ε₁ is negative for one polarisation and positive for another, and that is the widest of several such stretches. But to count as hyperbolic it has to be larger in size than ε₂ in both, and no such range is 0.05 eV wide. Within that stretch it comes nearest at 1.97 eV, where ε is −4.3 + 24i along a, 3.1 + 25i along b and 4.3 + 24i along c."]}, "run_times": {"this_property": ["r²SCAN single point with independent-particle optics (10 atoms, 432 k-points, 82 empty bands): 45 min on 4 vCPUs (AMD EPYC)."]}}